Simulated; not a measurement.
{"formula": "Lu2Os2Si2C", "space_group": "C2/m", "property": "orbital make-up of the electronic states", "method": {"name": "r²SCAN, with Löwdin's projections of the states", "program": "our DFT code", "known_error": "In our tests on 61 crystals, our DFT code and VASP agreed within 0.05 eV on a centre and 1 point on a share nine times in ten, but another choice of orbitals often changes a share by 10 to 60% of itself, and typically moves a centre by 0.1 eV, or by 0.3 for an early metal's d and 0.7 for a metal's p."}, "notes": ["Our DFT code projects the states on free atoms' orbitals, made orthogonal by Löwdin's method, and our own script averages over energy, so counts and shares are approximate.", "A shell's centre is the mean energy of the middle 80% of its filled states, over all its element's atoms, and its marks are the means around their 10% and 90% points. Its count includes its share of the bonds, so a formally empty shell has one too.", "Energies are from the Fermi level, and states are counted down to −12 eV, or −17 for Lu 5d, Si 3p and C 2p. A shell may have gaps between its marks, so its centre is a mean and needn't be a level. Weight in a distant band can pull a mark far out, and the centre too.", "Densities of states are of both spins, and are converged to about 5%, except beside narrow peaks and in dips. Those at the Fermi level are averaged over about 0.1 eV, so beside a steep edge they take in its tail.", "The rest of the states lies in shells that aren't named, such as most elements' outer s, or in no orbital, as between the atoms. Most metals' empty p shells aren't projected on, so their neighbours' counts and shares take in part of that weight.", "The d shell of Lu is wide enough to take in part of the neighbours' states, so its weight in the filled states and at the Fermi level can be too high.", "r²SCAN puts Lu's filled 4f levels too high, so their centre is too shallow.", "These states are calculated without spin–orbit coupling, which would split Lu 4f and Os 5d."], "values": {"filled_shells": {"Lu 5d": {"electrons_per_atom": 2.2, "centre_eV": -3.34, "lower_mark_eV": null, "upper_mark_eV": -0.5}, "Lu 4f": {"electrons_per_atom": 14.0, "centre_eV": -5.03, "lower_mark_eV": -5.1, "upper_mark_eV": -4.9}, "Os 5d": {"electrons_per_atom": 6.9, "centre_eV": -3.68, "lower_mark_eV": -6.5, "upper_mark_eV": -1.3}, "Si 3p": {"electrons_per_atom": 2.8, "centre_eV": -4.19, "lower_mark_eV": -7.0, "upper_mark_eV": -1.7}, "C 2p": {"electrons_per_atom": 3.2, "centre_eV": -5.19, "lower_mark_eV": -6.6, "upper_mark_eV": -2.3}}, "states_at_the_fermi_level_per_eV_per_atom": 0.27, "mean_states_per_eV_per_atom_in_ranges_from_the_fermi_level": {"−1.5 to 0 eV": 0.4, "−0.3 to 0 eV": 0.26, "0 to 0.3 eV": 0.34, "0 to 1.5 eV": 0.37}, "shares_at_the_fermi_level_percent": {"Lu 5d": 36, "Os 5d": 34, "Si 3p": 17, "C 2p": 4, "the rest": 8}, "states_at_the_fermi_level_per_eV_per_atom_of_its_element": {"Lu 5d": 0.34, "Lu 4f": 0.002, "Os 5d": 0.32, "Si 3p": 0.16, "C 2p": 0.066}}, "structure": {"cell": {"a": 10.657, "b": 4.024, "c": 6.676, "beta": 127.97}, "sites": [["Lu", "4i", 0.4365, 0, 0.17], ["Os", "4i", 0.2087, 0, 0.3078], ["Si", "4i", 0.1485, 0, 0.6045], ["C", "2a", 0, 0, 0]], "relaxed_in": "r²SCAN", "starting_structure": "a calculated one, made by putting other elements into a structure from the Materials Project or the Crystallography Open Database and relaxing it with the learned potential PET-OMat"}, "ground_state": {"method": "r²SCAN", "program": "our DFT code", "energy_above_hull_meV_per_atom": 0, "magnetic_order": "none"}, "notes_on_the_results": {"notes": ["Part of Lu 5d lies far down, among the s bands, which pull its lower mark down to −9.3 eV, so that isn't given as a value.", "Within 1.5 eV of the Fermi level the density of states, per eV and atom and averaged over about 0.1 eV, is highest (0.58) at −1.15 eV. Within 1.5 eV of the Fermi level it is lowest (0.19) at +0.65 eV."]}, "run_times": {"this_property": ["Our DFT code, r²SCAN single point with density of states (7 atoms, 10×10×10 k-mesh, 19×19×19 k-mesh for the density of states): 70 s on 16 vCPUs (Intel Xeon)."]}}